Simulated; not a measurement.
{"formula": "CaAu2", "space_group": "Imma", "property": "phonon-limited electrical resistivity", "method": {"name": "Harmonic phonons and their coupling to the electrons by linear response in r²SCAN, without spin–orbit coupling, and then the Boltzmann equation, whose result our own script scales to the converged plasma energy", "program": "dft", "known_error": "In our tests it gave 0.35 to 1.6 times the measured resistivities of 37 compounds, and typically 0.85 times."}, "notes": ["The mesh of phonons stands for a supercell 12 Å wide. The electrons' smearing of 0.4 eV, with which the phonons were calculated, can hide a weak charge-density wave. For the sums over the Fermi surface, the phonons and their coupling were interpolated onto a much denser mesh.", "The resistivity that is given without an axis is the inverse of the conductivity's mean over directions, the mean free path is a mean too, and the plasma energy a root mean square.", "Spin–orbit coupling is left out, which may matter with Au.", "In our tests on 20 superconductors, λ in r²SCAN was typically 1.5 times the value inferred from experiment."], "caution": "The crystal's structure or ground state is in some doubt; see the notes after the results.", "structure": {"cell": {"a": 4.599, "b": 7.076, "c": 8.244}, "sites": [["Ca", "4e", 0, 0.25, 0.0423], ["Au", "8h", 0, 0.04, 0.6608]], "relaxed_in": "r²SCAN", "starting_structure": "a measured one from the Crystallography Open Database"}, "values": {"resistivity_300K_microohm_cm": 13, "resistivity_by_axis_300K_microohm_cm": {"a": 10, "b": 19, "c": 13}, "resistivity_rise_300K_percent_per_K": 0.34, "resistivity_77K_microohm_cm": 2.9, "resistivity_of_8nm_wire_along_best_of_three_axes_300K_microohm_cm": 22, "current_weighted_mean_free_path_300K_nm": 13, "drude_lifetime_300K_fs": 13, "electronic_thermal_conductivity_by_wiedemann_franz_300K_W_per_m_K": 56, "plasma_energy_eV": 5.4, "plasma_energy_by_axis_eV": {"a": 6.0, "b": 4.6, "c": 5.4}, "root_mean_square_fermi_speed_1e6_m_per_s": 0.9, "states_of_both_spins_at_fermi_level_per_eV_per_atom": 0.31, "electron_phonon_coupling_lambda": 0.33, "transport_electron_phonon_coupling": 0.32, "phonon_energy_below_which_half_of_the_transport_coupling_lies_meV": 5.8, "phonon_energy_below_which_half_of_the_resistivity_at_77K_lies_meV": 5.3}, "ground_state": {"method": "r²SCAN", "program": "dft", "energy_above_hull_meV_per_atom": 0, "magnetic_order": "none"}, "notes_on_the_results": {"notes": ["In μΩ cm, the resistivity is 1207 times the transport coupling, λ_tr, over the square of the plasma energy in eV, times 0.99 for how fully 300 K excites the phonons, and times 0.97 for the rest: the current favours the states that scatter least, and the bands change within kT of the Fermi level. The rise with temperature and the value at 77 K are by Ziman's formula, which at 77 K lay 10 to 80% above the full Boltzmann equation in our tests.", "The wire is a square one along a, the best of three directions at right angles, whose walls scatter every electron diffusely. Wires in other directions may differ: in our two tests on cubic metals, they gave up to 7% more in NiAl, and about twice as much in ReO₃.", "The mean free path isn't scaled to the converged plasma energy, and its convergence with the mesh for the Fermi surface wasn't checked. With an eighth of the points on the mesh for the Fermi surface, the resistivity comes out 2% higher, and the wire's differs by 1%. The full mesh's density of states is within 3% of the converged one. The phonons' own mesh wasn't refined. At q = (0, 0.5, 0.5) and q = (0.5, 0, 0.5) in the reciprocal axes of the cell that is given, where a distortion would double the primitive cell, the phonons are merely interpolated, so an instability there could be missed.", "The remaining notes are on the crystal's structure and ground state.", "Learned potentials relaxed some other structures of this formula and put them higher, and DFT didn't calculate them, so one may still be lower."]}, "run_times": {"this_property": ["r²SCAN single point, 2 runs (6 atoms): 5 s (75 k-points) and 14 s (648 k-points) on 4 vCPUs (AMD EPYC).", "r²SCAN relaxation (6 atoms, 288 k-points, 5 steps): 15 s on 4 vCPUs (AMD EPYC).", "r²SCAN DFPT electron–phonon coupling with its ground state, Boltzmann resistivity and Eliashberg equations (6 atoms, 432 k-points, 16-point q-mesh, 8,192-point fine k- and q-mesh): 26 min on 60 vCPUs (Intel Xeon).", "Together these used 26 vCPU-hours."]}}